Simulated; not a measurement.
{"formula": "PdSe8Cl2", "space_group": "Pbca", "property": "Bader charges", "method": {"name": "r²SCAN+rVV10, with Bader's analysis of the density", "program": "our DFT code", "known_error": "In our tests on over 100 crystals, our DFT code's and VASP's mean charges of an element differed by 0.01 e in the median, and by about 0.3 e at most, in perchlorates, where our DFT code's match a calculation with all the electrons."}, "notes": ["A Bader charge is not an oxidation state: in a salt it's usually smaller, and in an alloy it also counts how the atoms share the space.", "Our own script averages the atoms' charges, and gives any maximum of the density on a bond between two like atoms of a non-metal or metalloid to those atoms.", "The remaining notes are on the crystal's structure and ground state.", "In our tests on compounds of Rh, Ir, Pd, Pt or Au with oxygen or a halogen, the gap in r²SCAN+rVV10 was typically 30 to 50% narrower than HSE06's, which may itself be too wide."], "structure": {"cell": {"a": 8.991, "b": 13.67, "c": 9.638}, "sites": [["Pd", "4a", 0, 0, 0], ["Se", "8c", 0.0881, 0.1257, 0.3802], ["Se", "8c", 0.0893, 0.2261, 0.1873], ["Se", "8c", 0.1226, 0.5267, 0.1558], ["Se", "8c", 0.2048, 0.1155, 0.0195], ["Cl", "8c", 0.1011, 0.6107, 0.6555]], "relaxed_in": "r²SCAN+rVV10", "starting_structure": "a calculated one from the Materials Project"}, "values": {"mean_charges_e": {"Pd": 0.44, "Se": 0.07, "Cl": -0.51}, "mean_basin_volumes_Å3": {"Pd": 19.2, "Se": 27.6, "Cl": 28.2}}, "ground_state": {"method": "r²SCAN+rVV10", "program": "our DFT code", "energy_above_hull_meV_per_atom": 0, "magnetic_order": "none"}, "run_times": {"this_property": ["Our DFT code, r²SCAN+rVV10 single point with Bader charges (44 atoms, 36 k-points): 81 s on 16 vCPUs (Intel Xeon)."]}}